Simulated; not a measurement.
{"formula": "LiBa3Os2O9", "space_group": "P6_3/mmc", "property": "magnetic ordering temperature, exchange couplings and magnons", "method": {"name": "r²SCAN linear response, with a classical Monte Carlo", "program": "The DFT code and UppASD 6.0.2"}, "notes": ["These values belong to the calculated collinear order, which may well not be the real one, and another order would have others.", "The spins are turned slightly, with all the electrons free to relax, and the energy is mapped on E = −Σ J e·e over pairs of unit vectors, so a positive J favours parallel spins.", "The model leaves out anisotropy, which can hold a collinear order against a small gain.", "The Curie–Weiss temperature is much rougher than an ordering temperature, and can have the wrong sign where couplings compete.", "A coupling's neighbours are the number of such pairs that an atom of its first site has, on average.", "An element's sites are numbered as they come in the structure.", "The values leave out spin–orbit coupling.", "The remaining notes are on the crystal's structure and ground state.", "A real form can lie above another if it is made at high pressure or temperature. DFT can also misrank two forms, as r²SCAN puts rutile above anatase, and hcp Co above bcc.", "Without a U, r²SCAN can turn an insulating oxide or halide with moments into a metal.", "The magnetic orders were compared without spin–orbit coupling, which is strong on Os, and can change which is lowest.", "r²SCAN can give a metal moments that are too large, or that the real one lacks, and can choose the wrong order."], "caution": "Some of these results are doubtful; see the notes after them.", "structure": {"cell": {"a": 5.82, "c": 14.042}, "sites": [["Li", "2a", 0, 0, 0], ["Ba", "2b", 0, 0, 0.25], ["Ba", "4f", "1/3", "2/3", 0.0867], ["Os", "4f", "1/3", "2/3", 0.6604], ["O", "6h", 0.5075, 0.015, 0.25], ["O", "12k", 0.1768, 0.3536, 0.588]], "relaxed_in": "r²SCAN", "starting_structure": "a measured one from the Crystallography Open Database"}, "values": {"curie_temperature_K": null, "mean_field_temperature_K": null, "curie_weiss_temperature_K": 43, "model_keeps_the_order": false, "magnon_bandwidth_meV": null, "mean_spins_with_what_they_induce_μB": {"Os": 1.5}, "chief_couplings": [{"pair": "Os–Os", "distance_Å": 2.52, "neighbours": 1, "J_meV": -8.8}, {"pair": "Os–Os", "distance_Å": 5.62, "neighbours": 3, "J_meV": 0.6}, {"pair": "Os–Os", "distance_Å": 5.82, "neighbours": 6, "J_meV": 1.4}, {"pair": "Os–Os", "distance_Å": 6.34, "neighbours": 6, "J_meV": 0.7}, {"pair": "Os–Os", "distance_Å": 7.78, "neighbours": 6, "J_meV": 0.6}, {"pair": "Os–Os", "distance_Å": 8.09, "neighbours": 3, "J_meV": 0.14}]}, "ground_state": {"method": "r²SCAN", "program": "dft", "energy_above_hull_meV_per_atom": 15, "magnetic_order": "ferromagnetic"}, "notes_on_the_results": {"notes": ["An oxide or a halide without a gap is often a false metal, whose couplings can be far from the real crystal's.", "In this calculation it is a metal. The moment on O2 (0.14 μB) counts as induced, and not as a spin. Induced moments are by Hirshfeld's partitioning.", "All of one atom's couplings add up to: Os +11.1 meV. The model fades them out between 12 and 24 Å, and each sum is of the faded ones, though the chief couplings are given whole.", "Cooled in UppASD, the model ends in a spiral with a period of about 6.2 Å, 1.5 meV per spin below this order. That gain is 21.0% of the cooled state's energy. In that state the Os–Os pairs at 2.52 Å that are parallel in this order have a mean cosine of −0.81, and the Os–Os pairs at 6.34 Å that are parallel in this order have a mean cosine of −0.81.", "In a classical Monte Carlo (UppASD) the cooled state orders at 25 K, against 54 K in mean field. Since that state isn't the collinear order that was calculated, neither of its temperatures is given as a value. Couplings from small turns may not hold so far from the calculated order, so they suggest only that turning some spins would lower it.", "The response is on a k-mesh of 324 points, with a smearing of 0.1 eV.", "A metal's distant couplings converge slowly. In our test on 142 metals of up to 16 atoms, by the force theorem, a k-mesh 1.5 times as fine, with the couplings faded out by 36 Å, changed the mean-field temperature by a median 1%. It changed those stiffnesses and magnon speeds that we would give as values by a median 3%, and one in ten by over 14%, and it reversed the order's stability against small turns in 9 of the metals.", "The remaining notes are on the crystal's structure and ground state.", "The crystal lies 15 meV per atom above another structure of this formula, one from Alexandria in space group P-3m1.", "The Os ions lie on a symmetry axis and, by a rough count from the net moment, may have their d level partly filled. Uniform strains that split it led to no clearly lower state, but no run started from a Jahn–Teller distortion that alternates from ion to ion. So r²SCAN could have missed a gap that needs such a distortion, or an order of the orbitals or charges.", "The ground state's Fermi level lies about 0.3 eV below a gap of about 0.5 eV, with 2 holes between them for every 30 atoms."]}, "run_times": {"this_property": ["r²SCAN single point with exchange couplings (30 atoms, 324 k-points, spin-polarised): 12 min on 16 vCPUs (Intel Xeon).", "UppASD, classical Heisenberg Monte Carlo temperature scan with the model's ground state (4 spins and 1,108 couplings per cell, supercells of some thousands of spins): 9.6 min on 2 vCPUs (AMD EPYC).", "Together these used 3.5 vCPU-hours."]}}